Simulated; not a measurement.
{"formula": "Sc2CoNi", "space_group": "P4/mmm", "property": "optical response and colour of a metal", "method": {"name": "r²SCAN", "program": "dft", "known_error": "In our tests on 21 metals, its reflectance near 633 nm missed the measured one by 4 percentage points in the median, but by 19 to 28 in copper, TiN and AuAl₂, and in an earlier test by 38 in VN."}, "notes": ["The spectrum is that of independent particles, without local fields or spin–orbit coupling. The free electrons' damping isn't calculated, but taken as 0.1 eV. The transitions between bands are smeared by 0.1 eV, and their lifetimes, which would smooth peaks and dips, are left out.", "A reflectance is a flat surface's at normal incidence, and the colour is that of its mirror reflection in daylight. They and ε are means over polarisations. The film is free-standing and has that mean ε, and the sunlight is AM1.5G. The sphere is far smaller than the wavelength, and a value for a range is a mean over photon energy.", "These are the figures of the magnetic order that is given, and can change much with that order. The plasma energy and colour can be far off if the moments are false.", "The lowest plasmon is taken as the first energy at which ε₁ rises through zero with an ε₂ under 2, or under 5 if that zero is sharp. The strongest peak of energy loss can lie far higher. Over 8 eV ε₁ often grazes zero, so the plasmon can be many eV wide, and another zero could have counted. Its energy hasn't been tested against measurement.", "The remaining notes are on the crystal's structure and ground state.", "r²SCAN puts the magnetic metals Cr, Fe and Co too low in energy beside many of their compounds, so one that has been made can seem unstable, most of all where that element is among its competing phases.", "r²SCAN can give a metal moments that are too large, or that the real one lacks, and can choose the wrong order."], "caution": "The crystal's structure or ground state is in some doubt; see the notes after the results.", "structure": {"cell": {"a": 4.439, "c": 3.179}, "sites": [["Sc", "2e", 0, 0.5, 0.5], ["Co", "1a", 0, 0, 0], ["Ni", "1c", 0.5, 0.5, 0]], "relaxed_in": "r²SCAN", "starting_structure": "a calculated one from the Alexandria database"}, "values": {"unscreened_plasma_energy_of_free_electrons_eV": 5.26, "least_unscreened_plasma_energy_over_polarisations_eV": 5.01, "polarisation_of_plasmon_and_onset": "along c", "lowest_plasmon_eV": 13.58, "interband_onset_eV": null, "reflectance_percent": {"450 nm": 44, "550 nm": 42, "633 nm": 42, "650 nm": 43}, "permittivity_at_633_nm": {"ε1": 2.5, "ε2": 12}, "interband_ε2": {"0.5 eV": 11, "0.75 eV": 11, "1 eV": 13, "1.25 eV": 17, "1.5 eV": 16, "2 eV": 12, "3 eV": 13, "5 eV": 9.3}, "colour_CIELAB": {"L*": 71, "a*": 0, "b*": -2, "C*": 2}, "sunlight_absorbed_by_an_opaque_piece_percent": 48, "daylight_through_a_10_nm_film_percent": 33, "width_of_hyperbolic_range_eV": 0.0, "absorption_of_a_small_sphere_in_water_um2_per_um3": {"400 to 700 nm": 16, "700 to 1350 nm": 8.5}, "mean_interband_ε2_from_800_to_2500_nm": 14}, "ground_state": {"method": "r²SCAN", "program": "dft", "energy_above_hull_meV_per_atom": 6, "magnetic_order": "ferromagnetic"}, "notes_on_the_results": {"notes": ["The free electrons' plasma energy is 5.26 eV (5.0 across c and 5.7 along c). The plasmon is given for light polarised along c, where the crystal conducts best. That polarisation's ε₁ first rises through zero at 1.56 eV, but with an ε₂ of 13 that is too damped to count as a plasmon. The lowest zero that is sharp, or has little loss, is the plasmon at 13.58 eV.", "Up to 8 eV, the mean ε₂ of the transitions between bands has local peaks of 17 at 1.3 eV, 14 at 2.7 eV, 15 at 4.3 eV and 4.9 at 7.2 eV. For light polarised along c, the ε₂ of the transitions between bands is already over 1 at 0.3 eV, the lowest energy that is looked at, so no onset is given. A clear window, in which it stays under 1 just above the plasmon, is looked for only where the plasmon lies under 5 eV.", "At 633 nm, depending on the polarisation, it reflects 44% across c and 39% along c, a contrast of 5 points.", "The absorption of a small sphere of it in water has no strong, clear peak between 0.5 and 5 eV, but rises to 56 μm² per μm³ by 5 eV. The sphere's plasmon needs ε₁ near −3.5 and a small ε₂.", "From 1.09 eV to 1.28 eV, ε₁ is negative for one polarisation and positive for another, and that is the widest of several such stretches. But to count as hyperbolic it has to be larger in size than ε₂ in both, and no such range is 0.05 eV wide. Within that stretch it comes nearest at 1.16 eV, where ε is 0.74 + 21i across c and −7.4 + 13i along c.", "The remaining notes are on the crystal's structure and ground state.", "The crystal lies 6 meV per atom above another structure of this formula, one from Alexandria in space group P4/mmm too but with its atoms arranged differently."]}, "run_times": {"this_property": ["r²SCAN single point with independent-particle optics (4 atoms, 3,328 k-points, 832-point k-mesh for the optics, 71 bands, k·p interpolation between the k-points, spin-polarised): 2.9 min on 4 vCPUs (Intel Xeon)."]}}